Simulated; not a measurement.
{"formula": "Be2CoCl6", "space_group": "C2/c", "property": "relaxed structure and formation energy", "method": {"name": "r²SCAN+U (U = 2.3 eV on Co)", "program": "dft", "known_error": "On oxides and halides with a U in our tests, it missed measured formation enthalpies by 0.03 eV per atom and volumes by 1% on average. Its competing phases and elements may have used any of our builds. Put on one zero, their energies agreed within 0.13 meV per atom in nine of ten, but about one magnetic run in fifty ended in another state."}, "notes": ["A learned potential took the relaxation's first steps, and DFT finished it. No distortion of lower symmetry was looked for, except any that an order of spins or orbitals brings, so the crystal may be unstable against one.", "The hull is built from a list of measured and predicted phases of these elements, in the same method. Most of those were relaxed by a learned potential and then loosely by DFT, which in a few left the potential's cell as it was.", "The energies of the metals with a U, and of O₂, F₂ and Cl₂, each have a shift that is fitted to measured formation enthalpies.", "A label such as Cl1 counts that element's sites, in the structure's order.", "The formation energy is relative to hcp Be, Co's fitted energy and Cl₂'s fitted energy.", "Our list of phases has no other structure of this formula, so none was compared.", "In our tests on five chlorides and bromides, the gap in r²SCAN with a U was up to 1.5 eV too narrow.", "r²SCAN+U can choose the wrong magnetic order, or give one to a crystal that really has none."], "caution": "Some of these results are doubtful; see the notes after them.", "values": {"formation_energy_eV_per_atom": -1.416, "energy_above_hull_meV_per_atom": 32, "band_gap_eV": 3.56, "gap_is_direct": false, "least_direct_gap_eV": 3.58, "density_g_per_cm3": 2.33, "volume_Å3_per_atom": 22.91, "magnetic_order": "antiferromagnetic", "kind_of_order_is_decided_in_this_method": true, "net_moment_μB_per_formula_unit": 0.0, "dimensions_of_bonding": 3, "is_polar": false, "nearest_neighbours_Å": {"Be–Cl": 2.02, "Co–Cl": 2.28}, "neighbours": {"Be": "4 Cl (1 at 2.02, 2 at 2.03 and 1 at 2.05 Å) [BeCl₄ tetrahedron, angles 107 to 115°]", "Co": "4 Cl (2 at 2.28 and 2 at 2.30 Å) [CoCl₄ tetrahedron, angles 102 to 119°]", "Cl1": "1 Be at 2.02 Å and 1 Co at 2.30 Å", "Cl2": "1 Be at 2.03 Å and 1 Co at 2.28 Å", "Cl3": "2 Be at 2.03 and 2.05 Å (117° apart)"}, "shortest_distances_of_other_pairs_Å": {"Be–Be": 3.49, "Be–Co": 3.7}, "lowest_mixture_of_other_formulas": [{"formula": "BeCl2", "space_group": "I4_1/acd", "share_of_atoms": 0.667, "formation_energy_eV_per_atom": -1.635, "structure_is_from": "the Materials Project"}, {"formula": "CoCl2", "space_group": "R-3m", "share_of_atoms": 0.333, "formation_energy_eV_per_atom": -1.074, "structure_is_from": "the Materials Project"}], "energy_above_that_mixture_meV_per_atom": 32}, "structure": {"cell": {"a": 12.386, "b": 12.6, "c": 5.792, "beta": 114.19}, "sites": [["Be", "8f", 0.2207, 0.0774, 0.3277], ["Co", "4e", 0, 0.2875, 0.25], ["Cl", "8f", 0.1071, 0.3926, 0.5915], ["Cl", "8f", 0.1196, 0.1958, 0.1069], ["Cl", "8f", 0.1806, 0.0639, 0.6335]], "relaxed_in": "r²SCAN+U (U = 2.3 eV on Co)", "before_relaxation": {"source": "a calculated one from the Alexandria database", "space_group": "C2/c", "cell": {"a": 12.499, "b": 12.993, "c": 5.88, "beta": 114.72}, "sites": [["Be", "8f", 0.2329, 0.0765, 0.3497], ["Co", "4e", 0, 0.2754, 0.25], ["Cl", "8f", 0.1012, 0.3782, 0.5845], ["Cl", "8f", 0.1166, 0.1818, 0.1198], ["Cl", "8f", 0.2042, 0.0624, 0.6659]]}}, "notes_on_the_results": {"notes": ["Through its 4 Cl, Be shares corners with 2 Be (Be–Cl–Be 117°) and 2 Co. Through its 4 Cl, Co shares corners with 4 Be.", "Occupations of the d shells' natural orbitals, out of 1 for each spin, with U = 2.3 eV on Co: Co, majority 1.00 × 5 and minority 1.00, 0.99, 0.11, 0.10, 0.09.", "The electrons with a U may settle in several states, and this is the lowest that a search found in this cell.", "The band gap is indirect, from the zone-boundary point k = (0, 0, 0.5) to the zone-boundary point k = (1, 0, −0.5). The least direct gap lies at a point near k = (0.04, 0.02, −0.38). Here k is in the reciprocal axes of the conventional cell."]}, "run_times": {"relaxation_and_ground_state": ["The learned potential PET-OMat, first guess at the structure, which DFT may not use (18 atoms): 11 s on 4 vCPUs (AMD EPYC).", "r²SCAN+U single point, 11 runs (18 atoms): from 16 s (18 k-points, light settings) to 39 s (18 k-points, spin-polarised, light settings) on 4 vCPUs (Intel Xeon), summing to 5.0 min.", "r²SCAN+U single point, 9 runs (spin-polarised): from 6 s (36 atoms, 12 k-points, light settings) to 41 s (18 atoms, 90 k-points) on 16 vCPUs, summing to 3.0 min.", "r²SCAN+U search for the lowest filling of the orbitals, 2 runs (18 atoms, 12 k-points, spin-polarised, light settings): 47 s to 2.4 min each on 4 vCPUs (Intel Xeon).", "r²SCAN+U relaxation (18 atoms, 24 k-points, spin-polarised, 8 steps): 11 s on 16 vCPUs (AMD EPYC).", "r²SCAN+U single point with band energies, 3 runs (18 atoms, 90 k-points, spin-polarised): from 52 s (bands at 65 k-points) to 90 s (bands at 28 k-points) on 16 vCPUs (Intel Xeon), summing to 3.3 min.", "Together these used 2.3 vCPU-hours."]}}